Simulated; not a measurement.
{"material": "amorphous Ca₂Ga₂O₅ on Si", "family": "amorphous insulators on silicon, germanium and other cubic channels", "design": {"channel": "Si", "host": "Ga", "guest": "Ca", "share": 0.5, "nitrogen": 0}, "what": "one cell of amorphous Ca₂Ga₂O₅", "formula": "Ca26Ga26O65", "method": "Quenched from the melt with the learned potential PET-MAD, which also gave the vibrations, and relaxed with its cell in r²SCAN (our DFT code). The gap with vibrations is from one snapshot, so its difference from the gap at rest is noisy. A gap is at Γ. It passes over one filled level for every 20 anions, and up to as many empty ones that are spread over fewer than ten atoms. The optical permittivity is from r²SCAN in VASP.", "check_against_measurements": {"summary": "This method failed its check, against internal photoemission from one group on 12 channels and photoemission from seven groups on silicon. Between channels, a change in the insulator's conduction edge over the channel's valence edge was 0.68 eV off (root mean square), where 0.5 was allowed and predicting no change gives 0.70. A change of insulator was 0.69 eV off for electrons, against 0.64, and 0.87 for holes, against 0.92. Without silica, both were about twice as far off as predicting no change. Against internal photoemission, the conduction edges of insulators other than silica lay 0.5 eV too low on silicon, on average, and 0.5 eV too high on germanium. Barriers for holes were 0.7 eV too high on average, and Al₂O₃'s and HfO₂'s on silicon 0.9 to 2.3 eV too high. Nine of the alloy channels weren't compared, SiGe among them. The channel's gap, which the barrier for electrons subtracts, is unchecked, as are the density, the permittivity and the bonds.", "properties": {}}, "caveats": ["By our own rule, a cell is partly crystallised if its cations' strongest Bragg peak is over half a perfect crystal's. Glassy ones have 0.15 to 0.4 of it, and some lie between.", "The hybrid's gaps of these glasses can miss those of real films by about 2 eV either way. Silica's is 9.9 eV against a measured 8.9 (Afanas'ev and Stesmans, 2000)."], "quench_ps": 13.8, "partly_crystallised": false, "density_g_cm3": 3.834, "optical_permittivity_zz": 3.212, "gap_ev": {"r2scan": 2.71, "hse06": 3.758, "dielectric_dependent_pbe0": 5.06, "dielectric_dependent_pbe0_with_vibrations": 4.866}, "cations": {"Ca": {"anions_around": 5.731, "median_bond_angstrom": 2.37}, "Ga": {"anions_around": 4.077, "median_bond_angstrom": 1.86}}, "largest_force_left_ev_angstrom": 0.052, "structure_from_learned_potential": {"lattice_angstrom": [[11.933, 0.0, 0.0], [0.0, 11.933, 0.0], [0.0, 0.0, 11.933]], "sites_fractional": [["O", 0.5, 0.0582, 0.2567], ["O", 0.6881, 0.0037, 0.908], ["O", 0.7277, 0.3163, 0.5107], ["Ga", 0.1621, 0.5532, 0.2802], ["Ca", 0.1255, 0.8523, 0.4222], ["O", 0.2588, 0.7782, 0.5302], ["O", 0.0969, 0.2051, 0.2123], ["Ca", 0.4483, 0.2295, 0.3284], ["Ga", 0.9132, 0.3108, 0.8531], ["Ca", 0.5618, 0.2609, 0.8053], ["O", 0.0324, 0.9999, 0.3521], ["Ca", 0.6879, 0.6513, 0.5603], ["Ca", 0.5787, 0.0815, 0.0517], ["O", 0.4951, 0.9669, 0.4951], ["Ca", 0.91, 0.3452, 0.5485], ["O", 0.9867, 0.2926, 0.715], ["Ca", 0.7207, 0.8003, 0.9146], ["Ga", 0.2173, 0.3828, 0.4519], ["Ca", 0.7343, 0.3378, 0.0499], ["Ca", 0.7352, 0.1394, 0.5482], ["O", 0.2683, 0.3664, 0.5988], ["O", 0.9765, 0.5171, 0.6138], ["O", 0.5136, 0.3788, 0.2309], ["O", 0.1495, 0.0472, 0.8331], ["Ca", 0.3745, 0.8672, 0.9216], ["Ga", 0.9275, 0.5653, 0.7536], ["O", 0.9401, 0.1567, 0.8886], ["O", 0.3435, 0.1125, 0.6534], ["O", 0.929, 0.3212, 0.0426], ["O", 0.4238, 0.9081, 0.7269], ["O", 0.0752, 0.6589, 0.9994], ["Ca", 0.3122, 0.1463, 0.8636], ["O", 0.0657, 0.3771, 0.4227], ["Ga", 0.9561, 0.4432, 0.3226], ["Ga", 0.5282, 0.7916, 0.7272], ["O", 0.7548, 0.3365, 0.8473], ["Ga", 0.6666, 0.5883, 0.097], ["Ga", 0.2006, 0.6356, 0.5262], ["O", 0.5195, 0.6356, 0.0953], ["O", 0.0218, 0.6835, 0.7692], ["O", 0.2778, 0.8879, 0.3075], ["O", 0.0503, 0.9258, 0.6016], ["O", 0.2628, 0.8675, 0.0669], ["O", 0.1945, 0.4968, 0.8785], ["Ga", 0.599, 0.3836, 0.5541], ["Ca", 0.0942, 0.8576, 0.9612], ["Ga", 0.2118, 0.2805, 0.1399], ["O", 0.7211, 0.0327, 0.3846], ["O", 0.2548, 0.6601, 0.2249], ["O", 0.6528, 0.5474, 0.9384], ["O", 0.8252, 0.0115, 0.6718], ["Ga", 0.6994, 0.4757, 0.8037], ["Ga", 0.5067, 0.6163, 0.9395], ["Ca", 0.9016, 0.964, 0.4881], ["Ga", 0.0833, 0.132, 0.9465], ["O", 0.274, 0.2378, 0.4229], ["Ga", 0.2153, 0.8033, 0.1929], ["O", 0.562, 0.2624, 0.992], ["Ga", 0.9426, 0.6208, 0.5002], ["O", 0.26, 0.525, 0.4077], ["O", 0.5971, 0.0958, 0.6911], ["Ca", 0.9155, 0.8291, 0.7111], ["Ca", 0.4111, 0.8029, 0.4349], ["O", 0.4935, 0.2699, 0.5227], ["Ca", 0.9968, 0.1018, 0.6981], ["O", 0.5092, 0.6991, 0.6092], ["O", 0.7419, 0.7275, 0.1101], ["O", 0.0786, 0.6547, 0.4287], ["O", 0.956, 0.4637, 0.8656], ["O", 0.2285, 0.5771, 0.6587], ["O", 0.5896, 0.5098, 0.4704], ["O", 0.0185, 0.5397, 0.2204], ["Ga", 0.95, 0.2397, 0.1691], ["O", 0.5863, 0.427, 0.7059], ["Ca", 0.3921, 0.5277, 0.1965], ["Ca", 0.9468, 0.6914, 0.1235], ["Ca", 0.0706, 0.4648, 0.0235], ["Ga", 0.5728, 0.9804, 0.3635], ["O", 0.9291, 0.1533, 0.5185], ["O", 0.7749, 0.5886, 0.7331], ["Ca", 0.4141, 0.5354, 0.6503], ["Ga", 0.699, 0.9927, 0.7564], ["O", 0.8972, 0.0887, 0.1824], ["Ca", 0.6971, 0.4091, 0.3283], ["O", 0.4111, 0.0393, 0.9834], ["Ca", 0.3347, 0.0204, 0.1595], ["O", 0.2131, 0.427, 0.1912], ["O", 0.3774, 0.3127, 0.8102], ["O", 0.1756, 0.2511, 0.9876], ["Ca", 0.0748, 0.1762, 0.4], ["Ga", 0.4651, 0.3172, 0.0951], ["O", 0.7143, 0.9602, 0.1461], ["Ca", 0.2178, 0.8904, 0.687], ["O", 0.8983, 0.8577, 0.9127], ["O", 0.4167, 0.5605, 0.8354], ["Ga", 0.3381, 0.4368, 0.8885], ["O", 0.3525, 0.22, 0.1573], ["O", 0.8585, 0.52, 0.4136], ["Ga", 0.6697, 0.827, 0.1981], ["O", 0.8618, 0.7455, 0.5372], ["Ga", 0.7532, 0.0854, 0.2414], ["O", 0.8848, 0.3135, 0.2883], ["Ga", 0.3492, 0.2398, 0.5703], ["O", 0.5857, 0.8259, 0.3208], ["Ca", 0.8566, 0.0195, 0.9921], ["O", 0.5301, 0.759, 0.8837], ["Ga", 0.4695, 0.0247, 0.6356], ["Ca", 0.1278, 0.4247, 0.7136], ["O", 0.6774, 0.8396, 0.7255], ["O", 0.7486, 0.4886, 0.1656], ["O", 0.2234, 0.782, 0.8388], ["Ga", 0.1492, 0.649, 0.8572], ["O", 0.0535, 0.8325, 0.1919], ["O", 0.3896, 0.4362, 0.0327], ["O", 0.0619, 0.0226, 0.0553], ["O", 0.6925, 0.2039, 0.1761], ["Ga", 0.0271, 0.9912, 0.2018]]}, "structure_after_r2scan": {"lattice_angstrom": [[11.975, 0.096, -0.237], [0.096, 12.098, -0.02], [-0.237, -0.02, 11.65]], "sites_fractional": [["O", 0.5097, 0.0688, 0.2621], ["O", 0.7026, 0.0122, 0.9126], ["O", 0.7092, 0.3131, 0.5087], ["Ga", 0.1597, 0.5524, 0.2416], ["Ca", 0.1378, 0.8458, 0.4259], ["O", 0.275, 0.743, 0.543], ["O", 0.0809, 0.2118, 0.2155], ["Ca", 0.4375, 0.238, 0.3349], ["Ga", 0.9025, 0.3038, 0.8611], ["Ca", 0.5609, 0.2517, 0.7916], ["O", 0.0711, 0.0118, 0.3686], ["Ca", 0.6967, 0.6431, 0.5413], ["Ca", 0.5837, 0.0796, 0.0486], ["O", 0.4891, 0.9783, 0.5001], ["Ca", 0.9023, 0.3509, 0.5414], ["O", 0.9725, 0.2953, 0.7196], ["Ca", 0.7241, 0.8219, 0.9413], ["Ga", 0.2149, 0.389, 0.4479], ["Ca", 0.7182, 0.3368, 0.0437], ["Ca", 0.7495, 0.1416, 0.553], ["O", 0.2044, 0.2728, 0.5684], ["O", 0.9845, 0.5154, 0.6178], ["O", 0.5118, 0.3707, 0.2238], ["O", 0.1603, 0.053, 0.8434], ["Ca", 0.3781, 0.8594, 0.9249], ["Ga", 0.9215, 0.5573, 0.7544], ["O", 0.9428, 0.1492, 0.8859], ["O", 0.3883, 0.1338, 0.7059], ["O", 0.9099, 0.3103, 0.0399], ["O", 0.4332, 0.903, 0.7238], ["O", 0.0813, 0.6582, 0.0137], ["Ca", 0.3189, 0.1565, 0.8974], ["O", 0.0575, 0.3915, 0.423], ["Ga", 0.9488, 0.4527, 0.3187], ["Ga", 0.5499, 0.7968, 0.7305], ["O", 0.7424, 0.324, 0.8415], ["Ga", 0.6653, 0.5865, 0.097], ["Ga", 0.2079, 0.6139, 0.4984], ["O", 0.5178, 0.6339, 0.092], ["O", 0.0029, 0.6824, 0.7786], ["O", 0.2957, 0.8776, 0.32], ["O", 0.0605, 0.9169, 0.6022], ["O", 0.2678, 0.8736, 0.0711], ["O", 0.1787, 0.5051, 0.8581], ["Ga", 0.5836, 0.3845, 0.553], ["Ca", 0.1005, 0.8708, 0.9693], ["Ga", 0.2084, 0.2832, 0.1691], ["O", 0.7248, 0.0312, 0.392], ["O", 0.2559, 0.6601, 0.2038], ["O", 0.6486, 0.5374, 0.9353], ["O", 0.8431, 0.01, 0.673], ["Ga", 0.6978, 0.4676, 0.7995], ["Ga", 0.5075, 0.6132, 0.9316], ["Ca", 0.9217, 0.9799, 0.4788], ["Ga", 0.0864, 0.1384, 0.9537], ["O", 0.2592, 0.2829, 0.341], ["Ga", 0.2252, 0.8054, 0.1976], ["O", 0.5395, 0.251, 0.9774], ["Ga", 0.946, 0.6202, 0.5032], ["O", 0.2532, 0.5232, 0.3723], ["O", 0.617, 0.0932, 0.6865], ["Ca", 0.9137, 0.8272, 0.6978], ["Ca", 0.4242, 0.8035, 0.4511], ["O", 0.4557, 0.297, 0.5357], ["Ca", 0.0097, 0.1079, 0.7012], ["O", 0.5316, 0.7107, 0.6046], ["O", 0.7381, 0.7217, 0.1235], ["O", 0.0737, 0.6634, 0.4349], ["O", 0.928, 0.4614, 0.8744], ["O", 0.2508, 0.4924, 0.5856], ["O", 0.5738, 0.5107, 0.4686], ["O", 0.0079, 0.5435, 0.2117], ["Ga", 0.9313, 0.2391, 0.178], ["O", 0.5723, 0.4262, 0.7077], ["Ca", 0.3915, 0.5272, 0.1902], ["Ca", 0.9477, 0.7178, 0.1162], ["Ca", 0.0609, 0.4548, 0.0173], ["Ga", 0.5743, 0.9848, 0.3739], ["O", 0.9337, 0.16, 0.5164], ["O", 0.7694, 0.5672, 0.7133], ["Ca", 0.4318, 0.5577, 0.6327], ["Ga", 0.7203, 0.9967, 0.7596], ["O", 0.9019, 0.0804, 0.2082], ["Ca", 0.6901, 0.4093, 0.3287], ["O", 0.4195, 0.024, 0.9902], ["Ca", 0.3462, 0.0185, 0.1653], ["O", 0.2086, 0.4355, 0.1522], ["O", 0.3386, 0.3309, 0.7827], ["O", 0.1657, 0.2607, 0.994], ["Ca", 0.091, 0.1926, 0.4124], ["Ga", 0.4533, 0.315, 0.0854], ["O", 0.7108, 0.9493, 0.1514], ["Ca", 0.2251, 0.8776, 0.6891], ["O", 0.9044, 0.8524, 0.9697], ["O", 0.405, 0.5756, 0.8221], ["Ga", 0.3253, 0.4562, 0.8732], ["O", 0.3476, 0.2147, 0.1379], ["O", 0.8501, 0.5251, 0.4163], ["Ga", 0.6689, 0.8214, 0.2121], ["O", 0.8599, 0.7416, 0.5347], ["Ga", 0.7521, 0.0755, 0.2442], ["O", 0.872, 0.3238, 0.2929], ["Ga", 0.3436, 0.2644, 0.6359], ["O", 0.5882, 0.8299, 0.3358], ["Ca", 0.8665, 0.0301, 0.0102], ["O", 0.5415, 0.7562, 0.8856], ["Ga", 0.4802, 0.0279, 0.6487], ["Ca", 0.1258, 0.4015, 0.6998], ["O", 0.697, 0.8447, 0.7402], ["O", 0.7389, 0.4801, 0.1666], ["O", 0.2156, 0.7778, 0.8414], ["Ga", 0.1333, 0.6544, 0.8692], ["O", 0.0673, 0.8435, 0.2077], ["O", 0.3971, 0.4415, 0.0131], ["O", 0.0679, 0.0309, 0.0652], ["O", 0.7122, 0.1885, 0.1537], ["Ga", 0.0444, 0.0028, 0.216]]}, "run_times": ["r²SCAN and HSE06 on the channel's crystal in our DFT code (8 atoms): 26 s on 16 vCPUs (Intel Xeon).", "melt, quench and vibrations of the glass with PET-MAD, 6 runs (117 atoms): 2,626 to 3,286 s each on 4 vCPUs (AMD EPYC).", "r²SCAN relaxation of the glass in our DFT code, 6 runs (117 atoms): 103 to 549 s each on 16 vCPUs (AMD EPYC, Intel Xeon).", "levels of the glass in our DFT code, once with HSE06 and twice with dielectric-dependent PBE0, 6 runs (117 atoms): 407 to 944 s each on 16 vCPUs (AMD EPYC, Intel Xeon).", "melt and quench of the insulator on the channel with PET-MAD, 10 runs (230 atoms): 613 to 1,290 s each on 16 vCPUs (AMD EPYC, Intel Xeon).", "r²SCAN relaxation of the stack in our DFT code, 10 runs (230 atoms): 134 to 285 s each on 16 vCPUs (AMD EPYC, Intel Xeon)."]}